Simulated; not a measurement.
{"formula": "MnNi4Al3", "space_group": "R-3m", "property": "plasma frequency and Fermi velocity", "method": {"name": "r²SCAN", "program": "The DFT code and BoltzTraP2 26.3.1", "known_error": "In our tests on 28 metals, its plasma frequencies missed the measured ones by 13% in the median and were mostly too high, most of all in the magnets Fe and FeSn, at 1.7 and 2.6 times the measured."}, "notes": ["BoltzTraP2 interpolated the bands from 2475 irreducible k-points. The sums over the Fermi surface are at 300 K, without spin–orbit coupling. The plasma frequency is Drude's, unscreened. All electrons are taken to have one mean free path λ, which isn't calculated. Correlations that make electrons heavier are left out.", "These are the figures of the magnetic order that is given, and can change much with that order.", "The remaining notes are on the crystal's structure and ground state.", "r²SCAN can give a metal moments that are too large, or that the real one lacks, and can choose the wrong order."], "caution": "The crystal's structure or ground state is in some doubt; see the notes after the results.", "structure": {"cell": {"a": 4.056, "c": 19.971}, "sites": [["Mn", "3a", 0, 0, 0], ["Ni", "6c", 0, 0, 0.1266], ["Ni", "6c", 0, 0, 0.3759], ["Al", "3b", 0, 0, 0.5], ["Al", "6c", 0, 0, 0.251]], "relaxed_in": "r²SCAN", "starting_structure": "a calculated one from the Alexandria database"}, "values": {"plasma_frequency_eV": 4.48, "rms_fermi_velocity_1e5_m_per_s": 4.08, "resistivity_times_mean_free_path_1e-16_ohm_m2": 10.5, "lowest_plasma_frequency_eV": 4.01, "highest_plasma_frequency_eV": 4.69, "resistivity_times_mean_free_path_along_best_axis_1e-16_ohm_m2": 9.66, "resistivity_times_mean_free_path_along_worst_axis_1e-16_ohm_m2": 12.6}, "ground_state": {"method": "r²SCAN", "program": "dft", "energy_above_hull_meV_per_atom": 10, "magnetic_order": "antiferromagnetic", "kind_of_order_is_decided_in_this_method": false}, "notes_on_the_results": {"notes": ["The plasma frequency is 4.69 eV in the ab plane and 4.01 along c, with a root mean square of 4.48. On their own k-mesh, these sums have 0.54 states per eV and atom at the Fermi level.", "The resistivity times λ is 9.66 × 10⁻¹⁶ Ω m² in the ab plane and 12.6 along c, with a harmonic mean of 10.5.", "The remaining notes are on the crystal's structure and ground state.", "The magnetic order is undecided, since the lowest states are too close to rank with confidence."]}, "run_times": {"this_property": ["r²SCAN single point with band energies, 16 runs (16 atoms, 800 k-points, spin-polarised): from 33 s (bands at 111 k-points) to 75 s (bands at 353 k-points) on 16 vCPUs (AMD EPYC), summing to 13 min.", "BoltzTraP2, band interpolation and Boltzmann transport, 5 runs (16 atoms, 20 bands): from 5 s (49 irreducible k-points) to 45 s (2,475 irreducible k-points) on 4 vCPUs (AMD EPYC), summing to 78 s.", "Together these used 3.5 vCPU-hours."]}}